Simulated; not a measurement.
{"title": "Diffusion of Fe through IrSi, by Ir vacancies", "series": ["Fe in silicides, on a metal's site", "Guests in IrSi, on the Ir site"], "method": "Plane-wave PAW DFT in our DFT code, in a neutral periodic cell of the ideal crystal, of fixed size, at 0 K, with no zero-point energy or spin–orbit coupling. The learned potential PET-OMat-S 1.0 proposed starting structures, and gives none of the values. r²SCAN relaxed them with quicker settings: a 2×2×2 k-mesh, a smearing of 0.2 eV, coarser grids, larger cores for a host's late metals, and plane waves that fade out around 390 eV. r²SCAN's energies are single points at those structures, on a 6×6×5 mesh (interpolated from a coarser one) with that cutoff at 570 eV and a search for lower electronic and magnetic states, and are extrapolated from a smearing of 0.1 eV to none. PBEsol, RPBE and optB86b-vdW gave single points on the coarse mesh, with spin only where r²SCAN has moments and with those structures stretched to each one's own lattice, and take r²SCAN's correction for the mesh.", "search": "The potential found 19 forms and tried 90 paths between them. r²SCAN then made 16 relaxations, screened the saddles that could matter by single points, and made 17 climbing-image elastic bands, from bent starts. No saddle's vibrations were calculated. The search allows one vacancy, within 5.1 Å of the guest, and at most one host atom on a wrong site, so it leaves out clusters of vacancies. This is diffusion through the perfect lattice, while in a real film grain boundaries are often much faster.", "definitions": "The migration barrier is the highest saddle of the lowest path found on which the guest can travel without end, over the defect's lowest form. The pair has to travel as a whole, so the vacancy must also get round the guest, or leave it and come back. A binding energy is positive where the two attract. The activation energies are the highest saddle over the lone guest on its site, with and without the cost of making the vacancy, and hold at low temperature while few guests are paired. But where a vacancy costs less than the binding energy, most guests on these sites are paired in equilibrium, so the one with equilibrium vacancies counts from the pair, and equals the migration barrier. Clusters aren't allowed for. A guest that prefers another sort of site has to pay that difference too. A removed host atom goes to a reservoir at either of two limits. Each is where the host meets that pure element (face-centred cubic Ir; diamond-cubic Si) or, if that comes first, where the other element's vacancies cost nothing. Each method has its own limits, which are named as in r²SCAN. These are outer bounds, which ignore antisites, the host's other compounds and any that the guest would form. A relaxation volume is by how much the defect would swell the crystal at a fixed shape (which the bulk modulus also assumes), and directions are on the conventional cell's three axes.", "known_errors": "Against measurements, the main method's activation energies with equilibrium vacancies, taken at a pure element's chemical potential or midway between the two and not at these records' narrower limits, were 51% off on average (2.25 eV, and at worst 101% too high, for Mo in MoSi₂) for 10 cases in TiC, ZrC, NbC, NiAl, MoSi₂, TiSi₂, CoSi₂ and TiN, and 9 were too high. That misses our mark for the values. The other functionals erred alike. The cell's size and the search's limits explain a part. The rest, which wasn't tested, is probably that real samples are off stoichiometry, and diffuse by clusters of defects or along boundaries. So diffusion in a real film may be many decades faster. The barrier wasn't checked apart from the other terms. In tests, a final mesh 1.6 times as dense moved 9 barriers by 0.01 eV on average (0.4% of their size, and 0.03 eV at most), and 21 vacancies' formation energies by 0.03 eV on average (1.4% of their size, and 0.13 eV at most). Cells of twice the size moved 14 barriers by 0.09 eV on average (3.0% of their size, and 0.39 eV at most), and 12 vacancies' formation energies by 0.07 eV on average (2.3% of their size, and 0.29 eV at most). VASP in our DFT code's place moved 7 barriers by 0.01 eV on average (0.3% of their size, and 0.02 eV at most), and 4 vacancies' formation energies by 0.01 eV on average (0.3% of their size, and 0.02 eV at most). The search can miss a lower path or form. Of 53 routes that a test searched again, twice as hard and with other potentials, 4 ended with a saddle or a resting form over 0.1 eV lower, and 2 with one that much higher, by up to 23% of the barrier. Binding energies are less sure in proportion. The denser mesh moved 7 of them by 0.03 eV on average (9% of their size, and 0.06 eV at most), and the larger cells moved 10 by 0.04 eV (10%, and 0.14 eV at most).", "doubts": ["Some of these results are doubtful; see the notes after them."], "host": {"name": "IrSi", "structure": "MnP type", "space_group": "Pnma (62)", "r²SCAN lattice constants, Å": [5.54, 3.259, 6.265], "r²SCAN bulk modulus, GPa": 242, "supercell": "96 sites, at least 11.61 Å from their images", "formation energy, eV per atom": {"r²SCAN": -0.73, "PBEsol": -0.73, "RPBE": -0.66, "optB86b-vdW": -0.65}, "r²SCAN mean Bader charges, e": {"Ir": -1.32, "Si": 1.32}, "r²SCAN chemical potentials, in eV from the pure elements'": {"Ir-rich": {"Ir": 0.0, "Si": -1.46}, "Si-rich": {"Ir": -1.46, "Si": 0.0}}}, "values": {"migration barrier, eV": {"r²SCAN": 2.98, "PBEsol": 2.86, "RPBE": 2.58, "optB86b-vdW": 2.52}, "vacancy's formation energy, eV": {"against pure Ir": {"r²SCAN": 1.83, "PBEsol": 1.8, "RPBE": 1.65, "optB86b-vdW": 1.65}, "Ir-rich": {"r²SCAN": 1.83, "PBEsol": 1.8, "RPBE": 1.65, "optB86b-vdW": 1.65}, "Si-rich": {"r²SCAN": 0.37, "PBEsol": 0.34, "RPBE": 0.32, "optB86b-vdW": 0.36}}, "activation energy with equilibrium vacancies, eV": {"Ir-rich": {"r²SCAN": 4.78, "PBEsol": 4.65, "RPBE": 4.22, "optB86b-vdW": 4.17}, "Si-rich": {"r²SCAN": 3.32, "PBEsol": 3.19, "RPBE": 2.89, "optB86b-vdW": 2.88}}, "binding energy of the lowest pair, eV": {"r²SCAN": 0.03, "PBEsol": 0.01, "RPBE": 0.0, "optB86b-vdW": 0.0}, "activation energy at a fixed concentration of vacancies, eV": {"r²SCAN": 2.95, "PBEsol": 2.85, "RPBE": 2.57, "optB86b-vdW": 2.52}, "r²SCAN binding energy of a pair 4.5 Å apart, partly with the quicker settings, eV": 0.01, "the path's highest hop that moves the guest": {"in which": "the guest moves 3.28 Å", "its top over the lowest pair, eV": {"r²SCAN": 2.56, "PBEsol": 2.67, "RPBE": 2.36, "optB86b-vdW": 2.48}}, "directions": "That barrier is for travel along [0 1 0] or any equivalent. A vacancy that goes further than 5.1 Å from the guest wasn't tried, and might open more directions at that barrier.", "migration barrier within the (1 0 0) plane or any equivalent (an upper bound), eV": {"r²SCAN": 3.12, "PBEsol": 3.01, "RPBE": 2.75, "optB86b-vdW": 2.78}, "migration barrier in all three dimensions (an upper bound), eV": {"r²SCAN": 3.18, "PBEsol": 3.29, "RPBE": 2.88, "optB86b-vdW": 3.0}, "agreement": "r²SCAN, PBEsol, RPBE and optB86b-vdW put the migration barrier from 2.52 to 2.98 eV, a spread of 15% of r²SCAN's value."}, "rates": {"about": "Each is log₁₀ of a rate in s⁻¹, as ν exp(−E/kT) with that functional's energy. ν is 2.8 THz, the frequency in a sine-shaped well of the limiting hop's r²SCAN height, length and mass. That leaves out the entropy and the number of equivalent hops, which can add two or more decades, and an error of 0.1 eV is 0.75 decades at 400 °C.", "one pair's passages over the highest saddle": {"100 °C": {"r²SCAN": -27.8, "PBEsol": -26.2, "RPBE": -22.3, "optB86b-vdW": -21.6}, "400 °C": {"r²SCAN": -9.8, "PBEsol": -9.0, "RPBE": -6.8, "optB86b-vdW": -6.4}, "800 °C": {"r²SCAN": -1.5, "PBEsol": -1.0, "RPBE": 0.4, "optB86b-vdW": 0.6}}}, "the lowest form, in r²SCAN": {"form": "The guest is on a site of Ir, 0.03 Å from its centre. Empty site: Ir (4.3 Å from the guest).", "guest's nearest atoms' distances, Å": {"Si": [2.42, 2.45, 2.46, 2.49, 2.59, 2.6], "Ir": [2.7, 2.77, 2.88, 2.99]}, "guest's Bader charge, e": 0.38, "guest's Bader volume, Å³": 11.2, "guest's moment, μB": 2.56, "relaxation volume, Å³": -5.1, "atoms around the guest (x y z from it, Å)": "Si -1.02 -1.61 1.48; Si -1.10 1.67 1.42; Si 0.95 0.04 2.27; Si -1.82 -0.04 -1.69; Si 1.79 1.67 -0.86; Si 1.78 -1.69 -0.87; Ir 2.65 -0.01 0.55; Ir -2.71 -0.01 0.59; Ir 0.00 1.47 -2.48; Ir -0.02 -1.63 -2.51; Ir 0.00 -3.23 0.04; Ir -0.07 3.25 0.02"}, "the highest saddle, in r²SCAN": {"on a hop in which": "an atom of Ir moves 2.92 Å", "that atom's nearest atoms' distances, Å": {"Si": [2.31, 2.31, 2.43, 2.57], "Fe": [2.58]}, "guest's nearest atoms' distances, Å": {"Si": [2.32, 2.37, 2.39, 2.42, 2.47, 2.77], "Ir": [2.58, 2.7, 2.82, 2.94]}, "guest's Bader charge, e": 0.2, "guest's Bader volume, Å³": 10.9, "guest's moment, μB": 2.06, "relaxation volume, Å³": -0.7, "atoms around the guest (x y z from it, Å)": "Si -1.05 -1.43 1.49; Si -1.62 0.24 -1.70; Si -1.01 1.77 1.25; Si 0.93 0.17 2.22; Si 1.73 -1.50 -0.93; Ir -0.37 2.26 -1.19; Ir 2.64 0.09 0.52; Si 1.86 1.94 -0.68; Ir -2.76 0.13 0.56; Ir -0.05 -1.44 -2.57; Ir -0.04 -3.02 -0.03"}, "path": {"about": "Energies here are r²SCAN's with the quicker settings, over form A, which is the lowest with the final ones. These hops can be repeated without end, and each round advances the guest by 1.63 Å along [0 1 0] on average.", "forms": {"A": {"energy, eV": 0.0, "form": "The guest is on a site of Ir, 0.03 Å from its centre. Empty site: Ir (4.3 Å from the guest)."}, "B": {"energy, eV": 0.26, "form": "The guest is on a site of Ir, 0.03 Å from its centre. Empty site: Ir (3.0 Å from the guest)."}, "C": {"energy, eV": 0.41, "form": "The guest is on a site of Ir, 0.02 Å from its centre. Empty site: Ir (3.3 Å from the guest)."}}, "hops": [{"from": "B", "to": "C", "in which": "an atom of Ir moves 2.92 Å", "top, eV": 2.98}, {"from": "C", "to": "C", "in which": "the guest moves 3.28 Å", "top, eV": 2.56}, {"from": "C", "to": "B", "in which": "an atom of Ir moves 2.92 Å", "top, eV": 2.98}, {"from": "B", "to": "B", "in which": "the guest moves 3.0 Å", "top, eV": 1.82}]}, "notes_on_the_results": {"doubts": ["A host atom's hop limits the path, and atoms can take wrong sites well under its top. Cycles with two host atoms on wrong sites weren't tried, so the barrier is an upper bound."]}, "run_times": ["r²SCAN relaxation of the perfect supercell, in our DFT code (96 atoms): 40 s on 16 vCPUs (AMD EPYC).", "r²SCAN single points at the full cutoff, on the fine mesh with a search for lower electronic states, and on the coarse mesh, in our DFT code, 12 runs (95 to 96 atoms): 25 to 47 s each on one H100.", "single points in PBEsol, RPBE, optB86b-vdW, in our DFT code, 4 runs (95 to 96 atoms): 10 to 157 s each on one H100.", "relaxations of a reference crystal or molecule in each functional, in our DFT code, 8 runs (1 to 8 atoms): 8 to 105 s each on 8 vCPUs (AMD EPYC).", "a search for forms and paths with the learned potential PET-OMat-S 1.0, which only proposes structures (95 atoms): 891 s on 8 vCPUs (AMD EPYC).", "a stretch of the search for the lowest path, which is many r²SCAN relaxations and elastic bands, in our DFT code (95 atoms): 702 s on one H100.", "a search for single sites' forms with the learned potential PET-OMat-S 1.0, which only proposes structures, 2 runs (95 to 96 atoms): 45 to 237 s each on 4 vCPUs (Intel Xeon).", "r²SCAN relaxations of one site, in our DFT code, 2 runs (95 to 96 atoms): 61 to 441 s each on 8 vCPUs (AMD EPYC, Intel Xeon 6975P-C)."]}